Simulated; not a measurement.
{"formula": "LiMgAlF6", "space_group": "P321", "property": "band gap under pressure", "method": {"name": "r²SCAN, from cells of slightly less and more volume with the shape and atoms relaxed, at 0 K", "program": "dft", "known_error": "In our tests of r²SCAN on nine mostly stiff crystals without moments, the gap's dE/d ln V was on average 1.0 eV from the measured one and its dE/dP 7 meV per GPa, though a soft crystal's error per GPa can be many times that."}, "notes": ["The remaining notes are on the crystal's structure and ground state.", "The gap of a halide in r²SCAN is typically 25 to 35% too narrow, by our tests."], "structure": {"cell": {"a": 8.298, "c": 4.508}, "sites": [["Li", "3e", 0.298, 0, 0], ["Mg", "3f", 0.6404, 0, 0.5], ["Al", "1b", 0, 0, 0.5], ["Al", "2d", "1/3", "2/3", 0.0048], ["F", "6g", 0.0959, 0.8862, 0.2801], ["F", "6g", 0.1268, 0.5516, 0.2332], ["F", "6g", 0.2189, 0.7595, 0.7784]], "relaxed_in": "r²SCAN", "starting_structure": "a calculated one from the Materials Project"}, "values": {"gap_slope_with_pressure_meV_per_GPa": 87.3, "gap_slope_with_log_volume_eV": -7.51, "least_direct_gap_slope_with_log_volume_eV": -7.94, "hydrostatic_bulk_modulus_GPa": 86.1}, "ground_state": {"method": "r²SCAN", "program": "dft", "energy_above_hull_meV_per_atom": 0, "band_gap_eV": 8.96, "magnetic_order": "none"}, "notes_on_the_results": {"notes": ["With 2% less and more volume (steps of 0.02 in ln V), and the shape and atoms relaxed, the pressure changes by +1.80 and −1.64 GPa, which is a bulk modulus of 86.1 GPa. Each 1% of volume changes a by 0.30% and c by 0.41%.", "The r²SCAN gap changes by +150 meV when squeezed and by −150 meV when stretched, so dE/d ln V is −7.51 eV and dE/dP is 87.3 meV per GPa.", "The least direct gap changes by +160 meV when squeezed and by −158 meV when stretched, so its dE/d ln V is −7.94 eV and its dE/dP is 92.2 meV per GPa."]}, "run_times": {"this_property": ["r²SCAN relaxation in a fixed cell, 5 runs (27 atoms, 180 k-points): from 13 s (1 step) to 30 s (4 steps) on 16 vCPUs (AMD EPYC), summing to 1.9 min.", "r²SCAN single point with band energies (27 atoms, 36 k-points, bands at 26 k-points): 23 s on 4 vCPUs (AMD EPYC).", "r²SCAN single point with band energies, 2 runs (27 atoms, 36 k-points, bands at 26 k-points): 8 to 9 s each on 16 vCPUs (AMD EPYC).", "Together these used 36 vCPU-minutes."]}}